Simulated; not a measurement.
{"fragment": "Rh(C2H4)Cp", "formula": "RhC7H9", "abbreviations": {"Cp": "cyclopentadienyl, C5H5"}, "face": "MnP-type RhSi(011)", "about": "Part of a network of reactions for the thermal atomic layer deposition of RhSi on itself. The slab was cut from the crystal at rev-vdW-DF2's lattice (a = 5.570, b = 3.107, c = 6.393 Å), and is 7.0 Å thick, with its lowest 50% of atoms held and Si outermost. In rev-vdW-DF2 it had the lowest surface energy of 38 endings of 9 low-index faces that aren't polar, each in its smallest cell, at chemical potentials midway between those of the film's equilibria with its two neighbouring solids. In rev-vdW-DF2's tests of this slab with Cl, CO and an adatom, a finer k-mesh than the energies' moved an energy of adsorption by up to 0.02 eV (1.2%), and more held layers by 0.05 eV (3.8%), where the percentages are of those energies' mean size. The film is taken to be this form of the crystal, though it may grow in another, or be amorphous.", "method": "Plane-wave PAW DFT. rev-vdW-DF2 made the structures and vibrations, from starts that learned potentials proposed, and r²SCAN+rVV10, optB88-vdW and RPBE are single points on those structures. optB88-vdW is close kin to rev-vdW-DF2, so their agreement shows little, and RPBE has no dispersion, so it binds large fragments too weakly. A star marks what is adsorbed. Each fragment is alone in its cell on a clean face, where a film that grows is crowded and rough. Energies are electronic, with no zero-point energy unless they say so. The slab is Rh48Si48, with its lowest 48 atoms held, in a cell of 1.58 nm² by 25 Å, with a dipole correction. Its k-mesh is 2×2 shifted for structures and 2×2 shifted for energies, which are extrapolated from a Gaussian smearing of 0.2 eV. Each energy had a search for lower electronic states. rev-vdW-DF2's also tested for a magnet, and the other methods have spin only where it found one. Free molecules and solids were relaxed in rev-vdW-DF2 too, in cells and meshes of their own, and each method has one cutoff for them and the slab. Atoms count as bonded within 1.22 times the sum of their covalent radii plus 0.1 Å, and hollows of different stacking aren't told apart. Wavenumbers are with the slab held still, so by the reduced mass the stretch of a bond to one of its atoms is too low, by up to about half where that atom is much the lighter.", "search": "The learned potential PET-MAD relaxed 112 starts, which were made by docking it at random sites. It then tried 96 changes to the lowest. Another learned potential relaxed 144 more starts. DFT relaxed 5 of the proposed structures.", "known_errors": ["Against 9 binding energies of H, O and small molecules on Ru, Rh and Ir, derived from measurements, the mean absolute error was 0.33 eV (29% of the mean size) in rev-vdW-DF2, 0.49 (43%) in r²SCAN+rVV10, 0.33 (29%) in optB88-vdW and 0.29 (25%) in RPBE. In rev-vdW-DF2, all of them were too strong. RPBE's error is mostly that of NH₃ and two alkanes, which it binds too weakly or not at all. In rev-vdW-DF2, 7 differences between them of over 0.2 eV (0.61 on average) were 25% off, and 100% had the right sign. So rev-vdW-DF2 missed our pass mark (0.2 eV and 25%, with differences under 50% off and 85% right in sign). Trends between faces are barely tested. No measured case had a halogen, a precursor or a large ligand, or was on Mo or a compound.", "In all 26 whole reactions that were checked against tabulated enthalpies (of metal halides, carbonyls and RuO₄), all four methods put the way from the gaseous precursor to the film too far uphill, by a mean 1.6 to 1.9 eV a molecule (47% to 57% of the mean size). Their spread doesn't show this error, and how it's shared among the steps is unknown.", "A random 75 early fragments were searched again, about three times as hard and from another seed. In rev-vdW-DF2 that found a state over 0.1 eV lower (3% of a mean formation energy) in 6 of them, by at most 0.8 eV. The larger ones among them had had about 50 to 65 starts on PET-MAD, where later ones have 112."], "first_starts_that_became_something_else_on_PET-MAD": {"Rh(Cp)* + C2H4*": 3, "Rh(cyclo[CCHCHCHCH])(C2H4)* + H*": 2, "Rh(C2H4)* + (Cp)*": 1, "RhH(CH2CH)(Cp)*": 1}, "formation_energy_eV": {"reaction": "Rh(solid) + 7 CH4(g) → Rh(C2H4)(Cp)* + 9.5 H2(g)", "rev-vdW-DF2": 6.45, "r²SCAN+rVV10": 7.12, "optB88-vdW": 6.4, "RPBE": 8.4, "range": "2.00 eV, 28% of their mean size (0.72 eV without RPBE)", "signs": "agree"}, "in_rev-vdW-DF2": {"bonded": "Rh to 2 Rh and 2 Si", "bonds_to_the_slab_Å": {"Rh1–Si(s)": [2.48, 2.55], "Rh1–Rh(s)": [2.96, 3.0]}, "own_bonds_Å": {"Rh1–C2": 2.17, "Rh1–C5": 2.17, "C2–C5": 1.41, "Rh1–C8": 2.3, "Rh1–C10": 2.35, "C8–C10": 1.42, "Rh1–C12": 2.32, "C10–C12": 1.44, "Rh1–C14": 2.28, "C12–C14": 1.43, "Rh1–C16": 2.22, "C8–C16": 1.44, "C14–C16": 1.43}, "bader_charge_e": 0.06, "bader_charges_e": {"Rh1": 0.12, "C2": -0.1, "C5": -0.1, "C8": -0.08, "C10": -0.08, "C12": -0.1, "C14": -0.08, "C16": -0.08}, "work_function_eV": {"clean": 4.84, "with_it": 3.9}, "d_band_centre_of_the_bonded_atoms_when_clean_eV": -2.06, "largest_move_of_a_slab_atom_Å": 0.13, "wavenumbers_cm-1": "51 55 61 64 110 140 152 180 208 269 279 299 385 471 553 556 709 782 785 795 804 810 839 890 898 910 953 966 979 996 1032 1040 1102 1175 1198 1239 1326 1333 1392 1404 1414 1473 2983 3015 3077 3101 3117 3124 3129 3150 3154", "poses_and_their_eV_above_it_on_the_structures_mesh": [["Rh to 2 Rh and 2 Si", 0.0], ["Rh to 3 Rh and 2 Si; C to 1 Si (×2)", 0.44], ["Rh to 4 Rh and 2 Si; C to 1 Si (×2)", 0.48], ["Rh to 2 Rh and 1 Si; C to 1 Si", 0.52]], "structure_Å": "Rh1 0.00 0.00 1.89; C2 -1.94 0.82 2.41; H3 -2.66 0.78 1.58; H4 -2.27 0.32 3.32; C5 -0.98 1.85 2.45; H6 -0.55 2.16 3.41; H7 -0.96 2.61 1.67; C8 1.55 0.08 3.58; H9 1.92 1.02 3.97; C10 2.14 -0.68 2.55; H11 3.06 -0.45 2.00; C12 1.33 -1.85 2.33; H13 1.55 -2.66 1.63; C14 0.24 -1.81 3.25; H15 -0.53 -2.57 3.36; C16 0.36 -0.60 4.00; H17 -0.32 -0.27 4.78; Rh(s) -0.85 0.92 -0.84; Rh(s) 1.11 -1.07 -0.64; Si(s) 1.31 1.27 0.10; Si(s) -1.16 -1.30 0.13"}, "run_times": ["a search for a fragment's poses with the learned potential PET-MAD (113 atoms): 953 s on 16 vCPUs (AMD EPYC).", "relaxations with a learned potential, and not DFT (113 atoms): 20 s on one shared H100.", "rev-vdW-DF2 relaxation of a slab, 6 runs (96 to 113 atoms): 34 to 1,227 s each on 16 vCPUs (AMD EPYC, Intel Xeon).", "rev-vdW-DF2 single point on a slab, with a search for lower electronic states, 3 runs (96 to 113 atoms): 30 to 931 s each on 16 vCPUs (AMD EPYC, Intel Xeon).", "r²SCAN+rVV10 single point on a slab, with a search for lower electronic states, 2 runs (96 to 113 atoms): 138 to 199 s each on 16 vCPUs (AMD EPYC).", "optB88-vdW single point on a slab, with a search for lower electronic states, 2 runs (96 to 113 atoms): 26 to 49 s each on 16 vCPUs (AMD EPYC).", "RPBE single point on a slab, with a search for lower electronic states, 2 runs (96 to 113 atoms): 19 to 40 s each on 16 vCPUs (AMD EPYC, Intel Xeon).", "rev-vdW-DF2 force constants of an adsorbate by finite differences in the DFT code, 3 runs (113 atoms): 830 to 2,440 s each on 16 vCPUs (AMD EPYC, Intel Xeon)."]}